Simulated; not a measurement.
{"formula": "TmLuCu2O2Se2", "space_group": "P4mm", "property": "relaxed structure and formation energy", "method": {"name": "r²SCAN", "program": "our DFT code", "known_error": "On compounds of trivalent lanthanides with 4f in the core in our tests, it missed measured volumes by 1.5% and five formation enthalpies by 0.1 eV per atom on average. Its competing phases and elements may have used any of our builds. Put on one zero, their energies agreed within 0.13 meV per atom in nine of ten, but about one magnetic run in fifty ended in another state."}, "notes": ["A learned potential took the relaxation's first steps, and DFT finished it. No distortion of lower symmetry was looked for, except any that an order of spins or orbitals brings, so the crystal may be unstable against one.", "The hull is built from a list of measured and predicted phases of these elements, in the same method. Most of those were relaxed by a learned potential and then loosely by DFT, which in a few left the potential's cell as it was.", "A label such as Se1 counts that element's sites, in the structure's order.", "Our list of phases has no other structure of this formula, so none was compared.", "Tm is calculated as trivalent, with its 4f electrons held in the core, so their moment and levels are left out. Its PAW file is pslibrary's, regenerated with an added f projector that was set by agreement with VASP.", "Holding 4f in the core leaves false steps in formation energy from one lanthanide to the next. In our tests against measurement, and relative to La₂O₃, the sesquioxides in plain r²SCAN are bound too weakly by 0.4 eV for each Pr, 0.25 for Nd and 0.1 for Sm, and too strongly by up to 0.1 for Tb to Er and 0.2 for Tm. Gd's and Lu's, with 4f in the valence, are 0.15 and 0.2 too weak on that scale. The steps are smaller in alloys. The energy above the hull mostly cancels these steps. A frozen 4f shell overstates the lanthanides' contraction. In our r²SCAN tests against measured cells, insulators' volumes were typically 2% too large with Pr or Nd and 1 to 2% too small with Dy to Tm, against 0.5% too large with Y, La or Lu. Tm's empty 4f level may really lie below the conduction band, and narrow the gap.", "r²SCAN puts Cu's and Ag's filled d levels too high, so such a compound's gap is typically 0.6 to 1.1 eV too narrow, and can close."], "values": {"formation_energy_eV_per_atom": -2.171, "energy_above_hull_meV_per_atom": 31, "band_gap_eV": 1.61, "gap_is_direct": true, "least_direct_gap_eV": 1.61, "density_g_per_cm3": 8.69, "volume_Å3_per_atom": 15.79, "magnetic_order_without_4f_moments": "none", "dimensions_of_bonding": 3, "is_polar": true, "nearest_neighbours_Å": {"Lu–O": 2.19, "Tm–O": 2.19, "Cu–Se": 2.5}, "neighbours": {"Tm": "4 O at 2.19 Å and 4 Se at 3.16 Å [1 more Se at 3.83 Å]", "Lu": "4 O at 2.19 Å and 4 Se at 3.15 Å [1 more Se at 3.83 Å]", "Cu": "4 Se at 2.50 Å and 4 Cu at 2.69 Å [CuSe₄ tetrahedron, angles 99 to 115°]", "O": "2 Tm at 2.19 Å and 2 Lu at 2.19 Å", "Se1": "4 Cu at 2.50 Å and 4 Lu at 3.15 Å", "Se2": "4 Cu at 2.50 Å and 4 Tm at 3.16 Å"}, "shortest_distances_of_other_pairs_Å": {"Tm–Lu": 3.46, "Lu–Cu": 3.79, "Tm–Cu": 3.79, "Tm–Tm": 3.8, "Lu–Lu": 3.8}, "lowest_mixture_of_other_formulas": [{"formula": "Cu3Se2", "space_group": "P-42_1m", "share_of_atoms": 0.312, "formation_energy_eV_per_atom": -0.191, "structure_is_from": "the Materials Project"}, {"formula": "Lu2O2Se", "space_group": "P6_3/mmc", "share_of_atoms": 0.312, "formation_energy_eV_per_atom": -3.354, "structure_is_from": "our own calculations"}, {"formula": "Tm2O2Se", "space_group": "P6_3/mmc", "share_of_atoms": 0.312, "formation_energy_eV_per_atom": -3.5, "structure_is_by_analogy": true}, {"formula": "Cu", "share_of_atoms": 0.062}], "energy_above_that_mixture_meV_per_atom": 31}, "structure": {"cell": {"a": 3.804, "c": 8.73}, "sites": [["Tm", "1a", 0, 0, 0], ["Lu", "1b", 0.5, 0.5, 0.2494], ["Cu", "2c", 0.5, 0, 0.6247], ["O", "2c", 0.5, 0, 0.1247], ["Se", "1a", 0, 0, 0.4382], ["Se", "1b", 0.5, 0.5, 0.8107]], "relaxed_in": "r²SCAN", "before_relaxation": {"source": "a calculated one from the Open Quantum Materials Database", "space_group": "P4mm", "cell": {"a": 3.805, "c": 8.711}, "sites": [["Tm", "1a", 0, 0, 0], ["Lu", "1b", 0.5, 0.5, 0.2505], ["Cu", "2c", 0.5, 0, 0.6259], ["O", "2c", 0.5, 0, 0.1275], ["Se", "1a", 0, 0, 0.4393], ["Se", "1b", 0.5, 0.5, 0.8134]]}}, "notes_on_the_results": {"notes": ["Through its 4 O and 4 Se, Tm shares faces with 4 Tm, edges with 4 Lu and 4 Cu, and corners with 4 Tm and 8 Cu. Through its 4 O and 4 Se, Lu shares faces with 4 Lu, edges with 4 Tm and 4 Cu, and corners with 4 Lu and 8 Cu. Through its 4 Se, Cu shares edges with 2 Tm, 2 Lu and 4 Cu, and corners with 4 Tm, 4 Lu and 4 Cu (Cu–Se–Cu 99°).", "The formation energy is relative to hcp Tm (taken without spin, though weak 5d moments would lower that metal by about 25 meV per atom in r²SCAN with 4f frozen), hcp Lu (ferromagnetic in r²SCAN, unlike the real metal; the moments lower that metal by about 25 meV per Lu atom), fcc Cu, O₂ molecules and trigonal Se.", "No moments survive from a start with parallel spins.", "The band gap is direct, at Γ."]}, "run_times": {"relaxation_and_ground_state": ["The learned potential PET-OMat, first guess at the structure, which DFT may not use (8 atoms): 9 s on 4 vCPUs (AMD EPYC).", "Our DFT code, r²SCAN single point, 2 runs (8 atoms): 14 s (294 k-points) and 19 s (72 k-points, spin-polarised) on 4 vCPUs (Intel Xeon).", "Our DFT code, r²SCAN relaxation (8 atoms, 72 k-points, 6 steps): 24 s on 4 vCPUs (Intel Xeon).", "Our DFT code, r²SCAN single point with band energies, 2 runs (8 atoms, 72 k-points): 12 s (bands at 3 k-points) and 14 s (bands at 63 k-points) on 4 vCPUs (Intel Xeon).", "Together these used 6.1 vCPU-minutes."]}}